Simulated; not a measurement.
{"formula": "Al(OH)2I·2H2O", "space_group": "C2/c", "property": "spin–orbit splittings at the band edges", "method": {"name": "r²SCAN with spin–orbit coupling", "program": "dft", "known_error": "In our tests on 11 semiconductors with no atom heavier than tellurium, r²SCAN's split-off energies were typically 5% under the measured ones (in Carrier and Wei, arXiv:cond-mat/0403409), while its gaps are usually too narrow, and its spin splittings have had only one test against measurement (Sakano et al., arXiv:1205.3005)."}, "notes": ["The bands, and so the gap, were made self-consistent with spin–orbit coupling, with no atom moved.", "The crystal has an inversion, which with time reversal keeps every level twofold, so no band's spins are split.", "The remaining notes are on the crystal's structure and ground state.", "The gap in r²SCAN+rVV10 is typically 20 to 30% too narrow, by our tests.", "With spin–orbit coupling a gap in r²SCAN+rVV10 is usually too narrow, so it needn't be nearer the real one than the gap without."], "values": {"r²SCAN_gap_without_the_coupling_eV": 4.95, "r²SCAN_gap_with_the_coupling_eV": 4.7, "valence_top_at": "Γ", "conduction_bottom_at": "Γ", "valence_spin_splitting_meV": 0, "valence_spin_splitting_coefficient_α_eV_Å": 0, "conduction_spin_splitting_meV": 0, "conduction_spin_splitting_coefficient_α_eV_Å": 0}, "structure": {"cell": {"a": 9.546, "b": 13.448, "c": 5.171, "beta": 121.73}, "sites": [["Al", "4e", 0, 0.0489, 0.25], ["O", "8f", 0.122, 0.0396, 0.6691], ["O", "8f", 0.1388, 0.1605, 0.2744], ["H", "8f", 0.0899, 0.2127, 0.1188], ["H", "8f", 0.2239, 0.0721, 0.8126], ["H", "8f", 0.2455, 0.1457, 0.2998], ["I", "4e", 0, 0.6468, 0.25]], "relaxed_in": "r²SCAN+rVV10", "starting_structure": "a measured one from the Crystallography Open Database"}, "ground_state": {"method": "r²SCAN+rVV10", "program": "dft", "energy_above_hull_meV_per_atom": 0, "magnetic_order": "none"}, "notes_on_the_results": {"notes": ["Without the coupling, neither edge is a threefold level that lies clear of the other bands, so no split-off energy is given."]}, "run_times": {"this_property": ["r²SCAN single point (24 atoms, 45 k-points): 10 s on 4 vCPUs (AMD EPYC).", "r²SCAN single point (24 atoms, 135 k-points): 8 s on 16 vCPUs (AMD EPYC).", "r²SCAN single point with band energies, 2 runs (24 atoms, 45 k-points): 6 s (bands at 25 k-points) and 8 s (bands at 93 k-points) on 16 vCPUs (AMD EPYC).", "r²SCAN+SOC single point with band energies (24 atoms, 45 k-points, with a search for the band edges over many further k-points): 11 s on 16 vCPUs (AMD EPYC).", "Together these used 9.5 vCPU-minutes."]}}